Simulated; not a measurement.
{"formula": "MgRh6Ga5", "space_group": "Immm", "property": "relaxed structure and formation energy", "method": {"name": "r²SCAN", "program": "dft", "known_error": "On alloys and other crystals with few anions or none in our tests, it missed measured formation enthalpies by 0.05 eV per atom and volumes by 1.5% on average. Its competing phases and elements may have used any of our builds. Put on one zero, their energies agreed within 0.13 meV per atom in nine of ten, but about one magnetic run in fifty ended in another state."}, "notes": ["A learned potential took the relaxation's first steps, and DFT finished it. No distortion of lower symmetry was looked for, except any that an order of spins or orbitals brings, so the crystal may be unstable against one.", "The hull is built from a list of measured and predicted phases of these elements, in the same method. Most of those were relaxed by a learned potential and then loosely by DFT, which in a few left the potential's cell as it was.", "In our tests the cohesive energies of 22 transition metals missed by 0.4 eV per atom on average, and a compound carries its elements' errors in proportion.", "The states at the Fermi level are averaged over about 0.1 eV.", "A label such as Rh1 counts that element's sites, in the structure's order.", "The formation energy is relative to hcp Mg, fcc Rh and α-Ga.", "Our list of phases has no other structure of this formula, so none was compared."], "structure": {"cell": {"a": 4.253, "b": 6.026, "c": 12.75}, "sites": [["Mg", "2a", 0, 0, 0], ["Rh", "4h", 0, 0.2398, 0.5], ["Rh", "8l", 0, 0.255, 0.1703], ["Ga", "2d", 0.5, 0, 0.5], ["Ga", "4i", 0, 0, 0.3318], ["Ga", "4j", 0.5, 0, 0.1605]], "relaxed_in": "r²SCAN", "before_relaxation": {"source": "a calculated one from the Alexandria database", "space_group": "Immm", "cell": {"a": 4.301, "b": 6.085, "c": 12.895}, "sites": [["Mg", "2a", 0, 0, 0], ["Rh", "4h", 0, 0.2398, 0.5], ["Rh", "8l", 0, 0.2551, 0.1702], ["Ga", "2d", 0.5, 0, 0.5], ["Ga", "4i", 0, 0, 0.3317], ["Ga", "4j", 0.5, 0, 0.1603]]}}, "values": {"formation_energy_eV_per_atom": -0.773, "energy_above_hull_meV_per_atom": 0, "cohesive_energy_eV_per_atom": 4.82, "band_gap_eV": 0.0, "states_at_fermi_level_per_eV_per_atom": 0.15, "unenhanced_sommerfeld_coefficient_mJ_per_K2_per_mol_of_atoms": 0.35, "density_g_per_cm3": 10.06, "volume_Å3_per_atom": 13.62, "magnetic_order": "none", "dimensions_of_bonding": 3, "is_polar": false, "nearest_neighbours_Å": {"Rh–Ga": 2.57, "Mg–Rh": 2.64}, "neighbours": {"Mg": "8 Rh (4 at 2.64 and 4 at 2.66 Å) and 6 Ga (4 at 2.95 and 2 at 3.01 Å)", "Rh1": "6 Ga (2 at 2.57, 2 at 2.58 and 2 at 2.59 Å), 2 Mg at 2.64 Å and 6 Rh (1 at 2.89, 4 at 3.04 and 1 at 3.14 Å)", "Rh2": "7 Ga at 2.57 to 2.63 Å, 1 Mg at 2.66 Å and 6 Rh at 2.94 to 3.07 Å", "Ga1": "8 Rh (4 at 2.57 and 4 at 2.63 Å), 2 Mg at 3.01 Å and 4 Ga at 3.02 Å", "Ga2": "8 Rh (2 at 2.57 and 6 at 2.59 Å) and 6 Ga (2 at 3.01, 2 at 3.02 and 2 at 3.05 Å)", "Ga3": "8 Rh (2 at 2.58, 2 at 2.61 and 4 at 2.63 Å), 2 Mg at 2.95 Å and 4 Ga (2 at 3.01 and 2 at 3.05 Å)"}, "lowest_mixture_of_other_formulas": [{"formula": "MgRh4Ga3", "space_group": "R-3m", "share_of_atoms": 0.667, "formation_energy_eV_per_atom": -0.78, "structure_is_by_analogy": true}, {"formula": "RhGa", "space_group": "Pm-3m", "share_of_atoms": 0.333, "formation_energy_eV_per_atom": -0.727, "structure_is_from": "the Materials Project"}], "energy_above_that_mixture_meV_per_atom": -10}, "notes_on_the_results": {"notes": ["The relaxed crystal is itself among the listed phases, one from Alexandria.", "No lower state came from starting with parallel spins."]}, "run_times": {"relaxation_and_ground_state": ["The learned potential PET-MAD, first guess at the structure, which DFT may not use (12 atoms): 11 s on 4 vCPUs (Intel Xeon).", "r²SCAN single point, 5 runs (12 atoms): from 12 s (192 k-points, light settings) to 29 s (540 k-points) on 4 vCPUs (AMD EPYC), summing to 98 s.", "r²SCAN relaxation (12 atoms, 240 k-points, 4 steps): 11 s on 16 vCPUs (AMD EPYC).", "r²SCAN single point with band energies (12 atoms, 243 k-points, bands at 210 k-points): 15 s on 16 vCPUs (AMD EPYC).", "Together these used 14 vCPU-minutes."]}}